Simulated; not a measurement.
{"formula": "K2SrZn3F12", "space_group": "R-3m", "property": "band gap", "method": {"name": "HSE06, without phonons or spin–orbit coupling", "program": "dft", "known_error": "In our tests HSE06 and r²SCAN disagreed on which magnets are half-metals, as on Co₂MnSi and Co₂FeSi, and we have no test of one spin's gap against measurement."}, "notes": ["HSE06 exaggerates a metal's splitting of the spins, and can make a half-metal of one that really has no such gap, or no moments.", "The calculation keeps the crystal's symmetry, so it could miss a gap that needs orbitals or charges to order, or atoms to pair.", "The remaining notes are on the crystal's structure and ground state.", "Without a U, r²SCAN can turn an insulating oxide or halide with moments into a metal.", "r²SCAN can give a metal moments that are too large, or that the real one lacks, and can choose the wrong order."], "caution": "The crystal's structure or ground state is in some doubt; see the notes after the results.", "values": {"band_gap_eV": 0.0, "gap_of_one_spin_eV": 8.08, "sizes_of_the_largest_moments_within_atomic_spheres_μB": {"Zn": 0.21, "F": 0.16}}, "structure": {"cell": {"a": 7.468, "c": 16.203}, "sites": [["K", "6c", 0, 0, 0.3894], ["Sr", "3a", 0, 0, 0], ["Zn", "9d", 0.5, 0, 0.5], ["F", "18h", 0.1266, 0.8734, 0.1435], ["F", "18h", 0.1467, 0.8533, 0.7188]], "relaxed_in": "r²SCAN", "starting_structure": "a calculated one from the Alexandria database"}, "ground_state": {"method": "r²SCAN", "program": "dft", "energy_above_hull_meV_per_atom": 35, "band_gap_eV": 0.0, "magnetic_order": "ferromagnetic", "kind_of_order_is_decided_in_this_method": false}, "notes_on_the_results": {"notes": ["The bands touch, cross or nearly do, so any gap is under 0.05 eV.", "The band edges aren't followed once the gap has closed, so how far the bands overlap or have crossed is unknown.", "It is a half-metal in HSE06: the majority spin has a gap of 8.08 eV, with the Fermi level about 1.1 eV above the gap's lower edge.", "In r²SCAN it is a half-metal too.", "The remaining notes are on the crystal's structure and ground state.", "The magnetic order is undecided, since the lowest states are too close to rank with confidence.", "The ground state's Fermi level lies about 0.3 eV below a gap of about 5.9 eV, with 2 holes between them for every 18 atoms."]}, "run_times": {"this_property": ["HSE06 single point with band energies (18 atoms, 4×4×4 k-mesh, bands at 5 k-points, spin-polarised): 2.3 min on 16 vCPUs (Intel Xeon)."]}}